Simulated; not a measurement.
{"formula": "K3CrS3", "space_group": "C2/m", "property": "altermagnetism and spin splitting", "method": {"name": "r²SCAN+rVV10", "program": "dft", "known_error": "Its classing of a given order agreed with a second analysis for all 137 antiferromagnets in our tests, so it is as sure as the calculated order and structure."}, "notes": ["These values belong to the calculated collinear order, which may well not be the real one, and another order would have others.", "The remaining notes are on the crystal's structure and ground state.", "Without a U, the gap in r²SCAN+rVV10 of a compound with moments on an open d shell can be several times too narrow.", "r²SCAN+rVV10 can choose the wrong magnetic order, or give one to a crystal that really has none."], "caution": "The crystal's structure or ground state is in some doubt; see the notes after the results.", "values": {"is_altermagnet": false, "largest_spin_moment_within_a_sphere_μB": 2.58}, "structure": {"cell": {"a": 8.381, "b": 12.487, "c": 7.584, "beta": 101.99}, "sites": [["K", "4g", 0, 0.1773, 0], ["K", "4h", 0, 0.2612, 0.5], ["K", "4i", 0.3898, 0, 0.1401], ["Cr", "4i", 0.1587, 0, 0.641], ["S", "4i", 0.1095, 0, 0.3321], ["S", "8j", 0.2078, 0.3561, 0.2231]], "relaxed_in": "r²SCAN+rVV10", "starting_structure": "a calculated one from the Alexandria database"}, "ground_state": {"method": "r²SCAN+rVV10", "program": "dft", "energy_above_hull_meV_per_atom": 49, "magnetic_order": "antiferromagnetic", "kind_of_order_is_decided_in_this_method": false}, "notes_on_the_results": {"notes": ["In the calculated order, spins are parallel out to 6.51 Å, and opposed in all of the Cr–Cr pairs at 6.54 Å and in none at 6.87 Å. The real crystal's pattern can be another.", "It isn't an altermagnet, since a translation takes one spin's atoms to the other's, which makes the two spins' bands the same at every k-point. None of the orders that were searched is one.", "The remaining notes are on the crystal's structure and ground state.", "The magnetic order is undecided, since the lowest states are too close to rank with confidence.", "The gap depends on the order: in r²SCAN+rVV10 and on the same k-points, another state, with a net moment of 3.0 μB per formula unit, has a gap that is 0.19 eV narrower."]}}